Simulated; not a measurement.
{"series": "Core levels of the products of the adsorption of Hhfac on α-Al₂O₃(0001)", "what_changes": "how the surface is ended", "about": "These values are gathered from the members' own records, and the series may have further members that aren't given here. A pair of members is compared in the methods that have both. The methods disagree on it if two put it in opposite orders, each by more than any stated margin, and it's otherwise too close to tell if one is within that margin. Signs are counted likewise. A percentage is null where the mean size is within the margin. Agreement between methods doesn't show that they're right.", "quantities": [{"quantity": "O 1s binding energy from the clean face's vacuum level, in eV", "methods_and_checks": ["Plane-wave PAW DFT in VASP 6.6.1, as the difference of total energies with and without a core hole, corrected on a surface for the hole's periodic images. Each functional takes the same structure, which r²SCAN+rVV10 in our DFT code relaxed, mostly from a learned potential's proposal. Each element's binding energies are tied to one measured line, so the functionals' agreement on their size shows little, and it's their changes between members that test them. The runs have a frozen core, and on our test molecules r²SCAN's 2p shifts of Al, Si, P and S were on average 6 to 7% larger than all-electron PySCF's, by up to 0.6 eV, and some metals' were off by as large a share or more. A small shift whose initial- and final-state parts nearly cancel can be off by a larger one. A member with unlike atoms of an element gives the sort that its note names. Unless the quantity names an element, that atom can be of another element from one member to the next, as the one that binds comes first. Outside metals each face has its own zero, its vacuum level, so a change of binding energy between faces includes that of their potentials, and spectra wouldn't show it as it stands. Members can differ in their site and coverage, and their own records have the known errors."], "members": [{"member": "bare α-Al₂O₃(0001)", "note": "1s of O in C5HF6O2, bonded to C, and to Al of the surface; its own record has a doubt; its sort is unchecked against measurements. Its energy was slow to settle, probably as electrons drifted into a level that the hole pulls down, so every functional's value may include some or all of that transfer. Its values, but for PBEsol's, are from a second start, which stops sooner, with less transfer of electrons, and where a transfer is real the first may be the better.", "HSE06": 538.45, "PBEsol": 538.46}, {"member": "hydroxylated α-Al₂O₃(0001), with 15.3 bridging OH per nm²", "note": "1s of O in C5HF6O2 (which has no bond to the surface), bonded to C; its sort is unchecked against measurements", "r²SCAN": 535.84, "HSE06": 535.74, "PBEsol": 535.88}]}, {"quantity": "shift from free Hhfac's O bonded to C, in eV", "methods_and_checks": ["Plane-wave PAW DFT in VASP 6.6.1, as the difference of total energies with and without a core hole, corrected on a surface for the hole's periodic images. Each functional takes the same structure, which r²SCAN+rVV10 in our DFT code relaxed, mostly from a learned potential's proposal. Each element's binding energies are tied to one measured line, so the functionals' agreement on their size shows little, and it's their changes between members that test them. The runs have a frozen core, and on our test molecules r²SCAN's 2p shifts of Al, Si, P and S were on average 6 to 7% larger than all-electron PySCF's, by up to 0.6 eV, and some metals' were off by as large a share or more. A small shift whose initial- and final-state parts nearly cancel can be off by a larger one. A member with unlike atoms of an element gives the sort that its note names. Unless the quantity names an element, that atom can be of another element from one member to the next, as the one that binds comes first. Outside metals each face has its own zero, its vacuum level, so a change of binding energy between faces includes that of their potentials, and spectra wouldn't show it as it stands. Members can differ in their site and coverage, and their own records have the known errors."], "members": [{"member": "bare α-Al₂O₃(0001)", "note": "1s of O in C5HF6O2, bonded to C, and to Al of the surface; counted from free Hhfac's O bonded to C; its own record has a doubt; its sort is unchecked against measurements. Its energy was slow to settle, probably as electrons drifted into a level that the hole pulls down, so every functional's value may include some or all of that transfer. Its values, but for PBEsol's, are from a second start, which stops sooner, with less transfer of electrons, and where a transfer is real the first may be the better.", "HSE06": -0.46, "PBEsol": -0.48}, {"member": "hydroxylated α-Al₂O₃(0001), with 15.3 bridging OH per nm²", "note": "1s of O in C5HF6O2 (which has no bond to the surface), bonded to C; counted from free Hhfac's O bonded to C; its sort is unchecked against measurements", "r²SCAN": -3.07, "HSE06": -3.17, "PBEsol": -3.07}]}, {"quantity": "F 1s binding energy from the clean face's vacuum level, in eV", "methods_and_checks": ["Plane-wave PAW DFT in VASP 6.6.1, as the difference of total energies with and without a core hole, corrected on a surface for the hole's periodic images. Each functional takes the same structure, which r²SCAN+rVV10 in our DFT code relaxed, mostly from a learned potential's proposal. Each element's binding energies are tied to one measured line, so the functionals' agreement on their size shows little, and it's their changes between members that test them. The runs have a frozen core, and on our test molecules r²SCAN's 2p shifts of Al, Si, P and S were on average 6 to 7% larger than all-electron PySCF's, by up to 0.6 eV, and some metals' were off by as large a share or more. A small shift whose initial- and final-state parts nearly cancel can be off by a larger one. A member with unlike atoms of an element gives the sort that its note names. Unless the quantity names an element, that atom can be of another element from one member to the next, as the one that binds comes first. Outside metals each face has its own zero, its vacuum level, so a change of binding energy between faces includes that of their potentials, and spectra wouldn't show it as it stands. Members can differ in their site and coverage, and their own records have the known errors."], "members": [{"member": "bare α-Al₂O₃(0001)", "note": "1s of F in C5HF6O2, bonded to C; its sort is unchecked against measurements", "r²SCAN": 693.8, "HSE06": 693.83, "PBEsol": 693.72}, {"member": "hydroxylated α-Al₂O₃(0001), with 15.3 bridging OH per nm²", "note": "1s of F in C5HF6O2 (which has no bond to the surface), bonded to C; its sort is unchecked against measurements", "r²SCAN": 692.51, "HSE06": 692.56, "PBEsol": 692.47}], "agreement": {"margin": 0.1, "all methods": {"on_each_member's_sign": {"agree": 2, "disagree": 0}, "on_each_pair's_order": {"agree": 1, "disagree": 0}}, "HSE06 against r²SCAN": {"on_each_member's_sign": {"agree": 2, "disagree": 0}, "on_each_pair's_order": {"agree": 1, "disagree": 0}, "mean_difference": 0.04, "mean_absolute_difference_as_percent_of_the_mean_size": 0.0, "mean_absolute_difference_in_changes_between_members_as_percent_of_their_mean_size": 1.6}, "PBEsol against r²SCAN": {"on_each_member's_sign": {"agree": 2, "disagree": 0}, "on_each_pair's_order": {"agree": 1, "disagree": 0}, "mean_difference": -0.06, "mean_absolute_difference_as_percent_of_the_mean_size": 0.0, "mean_absolute_difference_in_changes_between_members_as_percent_of_their_mean_size": 3.1}}}, {"quantity": "shift from free Hhfac's F bonded to C, in eV", "methods_and_checks": ["Plane-wave PAW DFT in VASP 6.6.1, as the difference of total energies with and without a core hole, corrected on a surface for the hole's periodic images. Each functional takes the same structure, which r²SCAN+rVV10 in our DFT code relaxed, mostly from a learned potential's proposal. Each element's binding energies are tied to one measured line, so the functionals' agreement on their size shows little, and it's their changes between members that test them. The runs have a frozen core, and on our test molecules r²SCAN's 2p shifts of Al, Si, P and S were on average 6 to 7% larger than all-electron PySCF's, by up to 0.6 eV, and some metals' were off by as large a share or more. A small shift whose initial- and final-state parts nearly cancel can be off by a larger one. A member with unlike atoms of an element gives the sort that its note names. Unless the quantity names an element, that atom can be of another element from one member to the next, as the one that binds comes first. Outside metals each face has its own zero, its vacuum level, so a change of binding energy between faces includes that of their potentials, and spectra wouldn't show it as it stands. Members can differ in their site and coverage, and their own records have the known errors."], "members": [{"member": "bare α-Al₂O₃(0001)", "note": "1s of F in C5HF6O2, bonded to C; counted from free Hhfac's F bonded to C (the mean of 6 such atoms, at 694.49 eV in r²SCAN, which lie from 694.41 to 694.63); its sort is unchecked against measurements", "r²SCAN": -0.69, "HSE06": -0.71, "PBEsol": -0.72}, {"member": "hydroxylated α-Al₂O₃(0001), with 15.3 bridging OH per nm²", "note": "1s of F in C5HF6O2 (which has no bond to the surface), bonded to C; counted from free Hhfac's F bonded to C (the mean of 6 such atoms, at 694.49 eV in r²SCAN, which lie from 694.41 to 694.63); its sort is unchecked against measurements", "r²SCAN": -1.97, "HSE06": -1.98, "PBEsol": -1.98}], "agreement": {"margin": 0.1, "all methods": {"on_each_member's_sign": {"agree": 2, "disagree": 0}, "on_each_pair's_order": {"agree": 1, "disagree": 0}}, "HSE06 against r²SCAN": {"on_each_member's_sign": {"agree": 2, "disagree": 0}, "on_each_pair's_order": {"agree": 1, "disagree": 0}, "mean_difference": -0.015, "mean_absolute_difference_as_percent_of_the_mean_size": 1.1, "mean_absolute_difference_in_changes_between_members_as_percent_of_their_mean_size": 0.8}, "PBEsol against r²SCAN": {"on_each_member's_sign": {"agree": 2, "disagree": 0}, "on_each_pair's_order": {"agree": 1, "disagree": 0}, "mean_difference": -0.02, "mean_absolute_difference_as_percent_of_the_mean_size": 1.5, "mean_absolute_difference_in_changes_between_members_as_percent_of_their_mean_size": 1.6}}}, {"quantity": "shift from free Hhfac's C bonded to 3 F and C, in eV", "methods_and_checks": ["Plane-wave PAW DFT in VASP 6.6.1, as the difference of total energies with and without a core hole, corrected on a surface for the hole's periodic images. Each functional takes the same structure, which r²SCAN+rVV10 in our DFT code relaxed, mostly from a learned potential's proposal. Each element's binding energies are tied to one measured line, so the functionals' agreement on their size shows little, and it's their changes between members that test them. The runs have a frozen core, and on our test molecules r²SCAN's 2p shifts of Al, Si, P and S were on average 6 to 7% larger than all-electron PySCF's, by up to 0.6 eV, and some metals' were off by as large a share or more. A small shift whose initial- and final-state parts nearly cancel can be off by a larger one. A member with unlike atoms of an element gives the sort that its note names. Unless the quantity names an element, that atom can be of another element from one member to the next, as the one that binds comes first. Outside metals each face has its own zero, its vacuum level, so a change of binding energy between faces includes that of their potentials, and spectra wouldn't show it as it stands. Members can differ in their site and coverage, and their own records have the known errors."], "members": [{"member": "bare α-Al₂O₃(0001)", "note": "1s of C in C5HF6O2, bonded to 3 F and C; counted from free Hhfac's C bonded to 3 F and C (the mean of 2 such atoms, at 298.93 eV in r²SCAN, which lie from 298.76 to 299.11); its own record has a doubt; its sort is unchecked against measurements. Its energy was slow to settle, probably as electrons drifted into a level that the hole pulls down, so every functional's value may include some or all of that transfer.", "HSE06": -0.88, "PBEsol": -0.92}, {"member": "hydroxylated α-Al₂O₃(0001), with 15.3 bridging OH per nm²", "note": "1s of C in C5HF6O2 (which has no bond to the surface), bonded to 3 F and C; counted from free Hhfac's C bonded to 3 F and C (the mean of 2 such atoms, at 298.93 eV in r²SCAN, which lie from 298.76 to 299.11); its sort is unchecked against measurements", "r²SCAN": -2.43, "HSE06": -2.42, "PBEsol": -2.42}]}, {"quantity": "shift from free Hhfac's C bonded to H and 2 C, in eV", "methods_and_checks": ["Plane-wave PAW DFT in VASP 6.6.1, as the difference of total energies with and without a core hole, corrected on a surface for the hole's periodic images. Each functional takes the same structure, which r²SCAN+rVV10 in our DFT code relaxed, mostly from a learned potential's proposal. Each element's binding energies are tied to one measured line, so the functionals' agreement on their size shows little, and it's their changes between members that test them. The runs have a frozen core, and on our test molecules r²SCAN's 2p shifts of Al, Si, P and S were on average 6 to 7% larger than all-electron PySCF's, by up to 0.6 eV, and some metals' were off by as large a share or more. A small shift whose initial- and final-state parts nearly cancel can be off by a larger one. A member with unlike atoms of an element gives the sort that its note names. Unless the quantity names an element, that atom can be of another element from one member to the next, as the one that binds comes first. Outside metals each face has its own zero, its vacuum level, so a change of binding energy between faces includes that of their potentials, and spectra wouldn't show it as it stands. Members can differ in their site and coverage, and their own records have the known errors."], "members": [{"member": "bare α-Al₂O₃(0001)", "note": "1s of C in C5HF6O2, bonded to H and 2 C; counted from free Hhfac's C bonded to H and 2 C; its own record has a doubt; its sort is unchecked against measurements. Its energy was slow to settle, probably as electrons drifted into a level that the hole pulls down, so every functional's value may include some or all of that transfer. Its values, but for PBEsol's, are from a second start, which stops sooner, with less transfer of electrons, and where a transfer is real the first may be the better.", "PBEsol": -0.96}, {"member": "hydroxylated α-Al₂O₃(0001), with 15.3 bridging OH per nm²", "note": "1s of C in C5HF6O2 (which has no bond to the surface), bonded to H and 2 C; counted from free Hhfac's C bonded to H and 2 C; its sort is unchecked against measurements", "r²SCAN": -2.83, "HSE06": -2.9, "PBEsol": -2.81}]}, {"quantity": "shift from the substrate's own line, of a surface atom that the species has changed, in eV", "methods_and_checks": ["Plane-wave PAW DFT in VASP 6.6.1, as the difference of total energies with and without a core hole, corrected on a surface for the hole's periodic images. Each functional takes the same structure, which r²SCAN+rVV10 in our DFT code relaxed, mostly from a learned potential's proposal. Each element's binding energies are tied to one measured line, so the functionals' agreement on their size shows little, and it's their changes between members that test them. The runs have a frozen core, and on our test molecules r²SCAN's 2p shifts of Al, Si, P and S were on average 6 to 7% larger than all-electron PySCF's, by up to 0.6 eV, and some metals' were off by as large a share or more. A small shift whose initial- and final-state parts nearly cancel can be off by a larger one. A member with unlike atoms of an element gives the sort that its note names. Unless the quantity names an element, that atom can be of another element from one member to the next, as the one that binds comes first. Outside metals each face has its own zero, its vacuum level, so a change of binding energy between faces includes that of their potentials, and spectra wouldn't show it as it stands. Members can differ in their site and coverage, and their own records have the known errors."], "members": [{"member": "bare α-Al₂O₃(0001)", "note": "2p3/2 of surface Al bonded to 3 O, and to O of the species; the mean of 1 at 0.23 and 1 at 0.75 in r²SCAN; its sort is unchecked against measurements", "r²SCAN": 0.49, "HSE06": 0.56, "PBEsol": 0.56}, {"member": "hydroxylated α-Al₂O₃(0001), with 15.3 bridging OH per nm²", "note": "1s of surface O bonded to 2 H and 2 Al; its sort is unchecked against measurements", "r²SCAN": 3.43, "HSE06": 3.46, "PBEsol": 3.21}], "agreement": {"margin": 0.1, "all methods": {"on_each_member's_sign": {"agree": 2, "disagree": 0}, "on_each_pair's_order": {"agree": 1, "disagree": 0}}, "HSE06 against r²SCAN": {"on_each_member's_sign": {"agree": 2, "disagree": 0}, "on_each_pair's_order": {"agree": 1, "disagree": 0}, "mean_difference": 0.05, "mean_absolute_difference_as_percent_of_the_mean_size": 2.6, "mean_absolute_difference_in_changes_between_members_as_percent_of_their_mean_size": 1.4}, "PBEsol against r²SCAN": {"on_each_member's_sign": {"agree": 2, "disagree": 0}, "on_each_pair's_order": {"agree": 1, "disagree": 0}, "mean_difference": -0.075, "mean_absolute_difference_as_percent_of_the_mean_size": 7.4, "mean_absolute_difference_in_changes_between_members_as_percent_of_their_mean_size": 9.9}}}]}